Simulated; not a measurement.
{"formula": "CuIn2Se3I", "space_group": "Cm", "property": "orbital make-up of the electronic states", "method": {"name": "r²SCAN+rVV10, with Löwdin's projections of the states", "program": "our DFT code", "known_error": "In our tests on 61 crystals, our DFT code and VASP agreed within 0.05 eV on a centre and 1 point on a share nine times in ten, but another choice of orbitals often changes a share by 10 to 60% of itself, and typically moves a centre by 0.1 eV, or by 0.3 for an early metal's d and 0.7 for a metal's p."}, "notes": ["Our DFT code projects the states on free atoms' orbitals, made orthogonal by Löwdin's method, and our own script averages over energy, so counts and shares are approximate.", "A shell's centre is the mean energy of the middle 80% of its filled states, over all its element's atoms, and its marks are the means around their 10% and 90% points. Its count includes its share of the bonds, so a formally empty shell has one too.", "The shares of the highest filled and the lowest empty state are means over any states that are degenerate with them. Those within 0.3 eV can differ, since a flatter band nearby can outweigh that state.", "The rest of the states lies in shells that aren't named, such as most elements' outer s, or in no orbital, as between the atoms. Most metals' empty p shells aren't projected on, so their neighbours' counts and shares take in part of that weight.", "These states are calculated without spin–orbit coupling, which would split I 5p, In 5p and Se 4p.", "The remaining notes are on the crystal's structure and ground state.", "r²SCAN binds monovalent Cu in halides too weakly against divalent Cu and the metal, by 0.3 to 0.5 eV for each Cu atom in our tests against measurement. So it makes the real CuCl, CuBr and CuI unstable, and halides with less Cu too stable.", "r²SCAN+rVV10 puts Cu's and Ag's filled d levels too high, so such a compound's gap is typically 0.6 to 1.1 eV too narrow, and can close."], "values": {"filled_shells": {"Cu 3d": {"electrons_per_atom": 9.8, "centre_eV": -1.59, "lower_mark_eV": -3.3, "upper_mark_eV": -0.6}, "In 5s": {"electrons_per_atom": 1.0, "centre_eV": -6.69, "lower_mark_eV": -12.8, "upper_mark_eV": -3.8}, "In 5p": {"electrons_per_atom": 1.6, "centre_eV": null, "lower_mark_eV": null, "upper_mark_eV": -2.0}, "Se 4p": {"electrons_per_atom": 4.6, "centre_eV": -3.35, "lower_mark_eV": -5.9, "upper_mark_eV": -1.2}, "I 5p": {"electrons_per_atom": 5.2, "centre_eV": -2.92, "lower_mark_eV": -4.9, "upper_mark_eV": -1.1}}, "shares_within_0.3_eV_of_the_valence_band_top_percent": {"Cu 3d": 49, "Se 4p": 41, "I 5p": 5, "In 5p": 2, "the rest": 3}, "shares_within_0.3_eV_of_the_conduction_band_bottom_percent": {"In 5s": 33, "Se 4p": 33, "I 5p": 5, "Cu 3d": 5, "In 5p": 2, "the rest": 22}, "shares_of_the_highest_filled_state_percent": {"Cu 3d": 47, "Se 4p": 45, "I 5p": 5, "In 5p": 1, "the rest": 2}, "shares_of_the_lowest_empty_state_percent": {"In 5s": 35, "Se 4p": 30, "Cu 3d": 4, "I 5p": 2, "In 5p": 1, "the rest": 27}}, "structure": {"cell": {"a": 13.75, "b": 4.105, "c": 7.126, "beta": 99.92}, "sites": [["Cu", "2a", 0, 0, 0], ["In", "2a", 0.2667, 0, 0.7351], ["In", "2a", 0.5094, 0, 0.4873], ["Se", "2a", 0.4571, 0, 0.8264], ["Se", "2a", 0.7045, 0, 0.5188], ["Se", "2a", 0.9369, 0, 0.291], ["I", "2a", 0.1954, 0, 0.0704]], "relaxed_in": "r²SCAN+rVV10", "starting_structure": "a calculated one from the Materials Project"}, "ground_state": {"method": "r²SCAN+rVV10", "program": "our DFT code", "energy_above_hull_meV_per_atom": 20, "magnetic_order": "none"}, "notes_on_the_results": {"notes": ["Part of In 5p lies far down, among the s bands, which pull its lower mark down to −13.5 eV, and can pull its centre too, which comes out at −5.88 eV, so neither is given as a value.", "Energies are from the valence-band top, and states are counted down to −12 eV, or −17 for In 5s, In 5p, Se 4p and I 5p. A shell may have gaps between its marks, so its centre is a mean and needn't be a level. Weight in a distant band can pull a mark far out, and the centre too."]}, "run_times": {"this_property": ["Our DFT code, r²SCAN+rVV10 single point with density of states (7 atoms, 256 k-points, 1,568-point k-mesh for the density of states): 85 s on 16 vCPUs (Intel Xeon)."]}}